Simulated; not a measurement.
{"formula": "Ca2FePt3Si4", "space_group": "P-4m2", "property": "altermagnetism and spin splitting", "method": {"name": "r²SCAN", "program": "dft", "known_error": "Its classing of a given order agreed with a second analysis for all 137 antiferromagnets in our tests, so it is as sure as the calculated order and structure."}, "notes": ["In the calculated order, spins are opposed in all of the Fe–Fe pairs at 4.13 Å and in none at 5.84 Å. The real crystal's pattern can be another.", "The values leave out spin–orbit coupling.", "The remaining notes are on the crystal's structure and ground state.", "r²SCAN puts the magnetic metals Cr, Fe and Co too low in energy beside many of their compounds, so one that has been made can seem unstable, most of all where that element is among its competing phases.", "r²SCAN can give a metal moments that are too large, or that the real one lacks, and can choose the wrong order."], "values": {"is_altermagnet": false, "largest_spin_moment_within_a_sphere_μB": 2.54}, "structure": {"cell": {"a": 4.126, "c": 10.039}, "sites": [["Ca", "2g", 0, 0.5, 0.2493], ["Fe", "1a", 0, 0, 0], ["Pt", "1b", 0.5, 0.5, 0], ["Pt", "2g", 0, 0.5, 0.6274], ["Si", "1c", 0.5, 0.5, 0.5], ["Si", "1d", 0, 0, 0.5], ["Si", "2g", 0, 0.5, 0.8722]], "relaxed_in": "r²SCAN", "starting_structure": "a calculated one from the Alexandria database"}, "ground_state": {"method": "r²SCAN", "program": "dft", "energy_above_hull_meV_per_atom": 19, "magnetic_order": "antiferromagnetic"}, "notes_on_the_results": {"notes": ["It isn't an altermagnet, since a translation takes one spin's atoms to the other's, which makes the two spins' bands the same at every k-point. None of the orders that were searched is one."]}}